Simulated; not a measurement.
{"formula": "ScGa", "space_group": "P4/mmm", "property": "orbital make-up of the electronic states", "method": {"name": "r²SCAN, with Löwdin's projections of the states", "program": "our DFT code", "known_error": "In our tests on 61 crystals, our DFT code and VASP agreed within 0.05 eV on a centre and 1 point on a share nine times in ten, but another choice of orbitals often changes a share by 10 to 60% of itself, and typically moves a centre by 0.1 eV, or by 0.3 for an early metal's d and 0.7 for a metal's p."}, "notes": ["Our DFT code projects the states on free atoms' orbitals, made orthogonal by Löwdin's method, and our own script averages over energy, so counts and shares are approximate.", "A shell's centre is the mean energy of the middle 80% of its filled states, over all its element's atoms, and its marks are the means around their 10% and 90% points. Its count includes its share of the bonds, so a formally empty shell has one too.", "Energies are from the Fermi level, and states are counted down to −17 eV. A shell may have gaps between its marks, so its centre is a mean and needn't be a level. Weight in a distant band can pull a mark far out, and the centre too.", "Densities of states are of both spins, and are converged to about 5%, except beside narrow peaks and in dips. Those at the Fermi level are averaged over about 0.1 eV, so beside a steep edge they take in its tail.", "The rest of the states lies in shells that aren't named, such as most elements' outer s, or in no orbital, as between the atoms. Most metals' empty p shells aren't projected on, so their neighbours' counts and shares take in part of that weight.", "The d shell of Sc is wide enough to take in part of the neighbours' states, so its weight in the filled states and at the Fermi level can be too high."], "caution": "The crystal's structure or ground state is in some doubt; see the notes after the results.", "structure": {"cell": {"a": 3.082, "c": 3.913}, "sites": [["Sc", "1a", 0, 0, 0], ["Ga", "1d", 0.5, 0.5, 0.5]], "relaxed_in": "r²SCAN", "starting_structure": "a guess, made by putting other elements into another crystal's structure, and relaxing or resizing it with learned potentials"}, "values": {"filled_shells": {"Sc 3d": {"electrons_per_atom": 1.9, "centre_eV": -1.88, "lower_mark_eV": -5.7, "upper_mark_eV": -0.4}, "Ga 4s": {"electrons_per_atom": 1.2, "centre_eV": -6.65, "lower_mark_eV": -8.6, "upper_mark_eV": -3.4}, "Ga 4p": {"electrons_per_atom": 2.4, "centre_eV": -2.65, "lower_mark_eV": -6.5, "upper_mark_eV": -0.9}}, "states_at_the_fermi_level_per_eV_per_atom": 0.53, "mean_states_per_eV_per_atom_in_ranges_from_the_fermi_level": {"−1.5 to 0 eV": 0.52, "−0.3 to 0 eV": 0.32, "0 to 0.3 eV": 0.66, "0 to 1.5 eV": 0.73}, "shares_at_the_fermi_level_percent": {"Sc 3d": 73, "Ga 4p": 19, "Ga 4s": 3, "the rest": 5}, "states_at_the_fermi_level_per_eV_per_atom_of_its_element": {"Sc 3d": 0.76, "Ga 4s": 0.031, "Ga 4p": 0.2}}, "ground_state": {"method": "r²SCAN", "program": "our DFT code", "energy_above_hull_meV_per_atom": 48, "magnetic_order": "antiferromagnetic"}, "notes_on_the_results": {"notes": ["Within 1.5 eV of the Fermi level the density of states, per eV and atom and averaged over about 0.1 eV, is highest (0.92) at +0.80 eV. Within 1.5 eV of the Fermi level it is lowest (0.24) at −0.25 eV.", "The remaining notes are on the crystal's structure and ground state.", "The crystal lies 48 meV per atom above another structure of this formula, a measured one (COD 2310243) in space group Cmcm.", "DFT often gives a metal weak moments that the real one lacks, so this one's may not be real."]}, "run_times": {"this_property": ["Our DFT code, r²SCAN single point with density of states (4 atoms, 720 k-points, 3,969-point k-mesh for the density of states, spin-polarised): 40 s on 4 vCPUs (Intel Xeon)."]}}